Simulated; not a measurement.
{"material": "amorphous Sn₀.₉Mg₀.₁O₁.₉ on GaN", "family": "amorphous insulators on GaN and silicon carbide", "design": {"channel": "GaN", "host": "Sn", "guest": "Mg", "share": 0.1, "nitrogen": 0}, "what": "one cell of amorphous Sn₀.₉Mg₀.₁O₁.₉", "formula": "Mg4Sn35O74", "method": "Quenched from the melt with the learned potential PET-MAD, which also gave the vibrations, and relaxed with its cell in r²SCAN (our DFT code). The gap with vibrations is from one snapshot, so its difference from the gap at rest is noisy. A gap is at Γ. It passes over one filled level for every 20 anions, and up to as many empty ones that are spread over fewer than ten atoms. The optical permittivity is from r²SCAN in VASP.", "check_against_measurements": {"summary": "Barriers for holes were compared with 18 photoemission values from three groups, mostly of simple oxides on GaN. A change of insulator within one group's values was 0.63 eV off, against 1.03 eV for predicting no change, but among the metal oxides alone it was hardly better than predicting no change. Barriers for electrons failed the same check (1.6 eV off, no better than no change), and oxynitrides, the interface's own dipole and the other properties are unchecked.", "properties": {"barrier for holes": {"bar": "missed, with an error in a change of 0.63 eV, where 0.5 was allowed and predicting no change gives 1.03", "least_change_taken_as_resolved": "0.65 eV"}}, "failed": {"barrier for electrons": "an error in a change of 1.63 eV, against a bar of 0.50 and 1.60 for predicting no change"}}, "known_limit": "Against 12 measured cases on GaN and SiC, ten of this method's conduction edges were within about 0.8 eV, as often high as low. MgO's was about 3 eV too low, and that of an oxide of Al and Ti 1.5 eV too high. So a change in the barrier for electrons between insulators was no better than predicting none.", "caveats": ["By our own rule, a cell is partly crystallised if its cations' strongest Bragg peak is over half a perfect crystal's. Glassy ones have 0.15 to 0.4 of it, and some lie between.", "The hybrid's gaps of these glasses can miss those of real films by about 2 eV either way. Silica's is 9.9 eV against a measured 8.9 (Afanas'ev and Stesmans, 2000), and MgO's barriers on GaN are 2.3 eV for holes and 0.1 for electrons, against a measured 1.2 and 2.8 (Supardan and colleagues, 2019)."], "quench_ps": 13.8, "partly_crystallised": false, "density_g_cm3": 5.768, "optical_permittivity_zz": 3.832, "gap_ev": {"r2scan": 1.594, "hse06": 2.621, "dielectric_dependent_pbe0": 3.456, "dielectric_dependent_pbe0_with_vibrations": 3.129}, "cations": {"Mg": {"anions_around": 4.75, "median_bond_angstrom": 2.03}, "Sn": {"anions_around": 5.657, "median_bond_angstrom": 2.069}}, "largest_force_left_ev_angstrom": 0.034, "structure_from_learned_potential": {"lattice_angstrom": [[11.737, 0.0, 0.0], [0.0, 11.737, 0.0], [0.0, 0.0, 11.737]], "sites_fractional": [["Sn", 0.8293, 0.6599, 0.7462], ["Sn", 0.9673, 0.9082, 0.0071], ["Sn", 0.0576, 0.6536, 0.9357], ["Mg", 0.0609, 0.6258, 0.6413], ["Sn", 0.6634, 0.815, 0.2474], ["O", 0.4397, 0.1588, 0.833], ["O", 0.2831, 0.982, 0.922], ["O", 0.7181, 0.1784, 0.4869], ["Sn", 0.6712, 0.8305, 0.9203], ["O", 0.6599, 0.4372, 0.2652], ["O", 0.8763, 0.5602, 0.2253], ["O", 0.6826, 0.5715, 0.6843], ["Sn", 0.8079, 0.6228, 0.0676], ["O", 0.2106, 0.0812, 0.4628], ["O", 0.7098, 0.774, 0.0848], ["O", 0.2388, 0.1671, 0.0569], ["O", 0.2277, 0.7214, 0.7793], ["O", 0.0227, 0.2831, 0.8247], ["O", 0.7679, 0.3331, 0.6825], ["Mg", 0.1898, 0.7593, 0.1657], ["O", 0.2573, 0.3973, 0.1248], ["Sn", 0.1667, 0.3407, 0.7433], ["Mg", 0.1506, 0.7127, 0.4119], ["Sn", 0.1493, 0.4364, 0.4845], ["O", 0.6274, 0.4174, 0.4858], ["O", 0.1895, 0.1596, 0.7503], ["Sn", 0.5626, 0.4505, 0.1209], ["O", 0.2787, 0.8151, 0.4685], ["O", 0.2426, 0.3143, 0.5749], ["Sn", 0.7749, 0.4619, 0.5754], ["O", 0.9937, 0.6898, 0.7833], ["Sn", 0.5875, 0.0611, 0.4675], ["Sn", 0.916, 0.658, 0.3707], ["O", 0.3839, 0.7679, 0.9801], ["O", 0.9021, 0.5453, 0.6474], ["O", 0.5391, 0.9076, 0.1666], ["O", 0.2695, 0.3865, 0.3686], ["Sn", 0.6138, 0.562, 0.3873], ["O", 0.0415, 0.518, 0.3711], ["Sn", 0.6036, 0.0647, 0.194], ["O", 0.6874, 0.125, 0.0603], ["Sn", 0.9869, 0.3716, 0.971], ["O", 0.5569, 0.705, 0.4843], ["Sn", 0.2003, 0.0487, 0.181], ["Sn", 0.9588, 0.9142, 0.2729], ["O", 0.102, 0.4617, 0.6486], ["O", 0.1195, 0.4796, 0.8994], ["O", 0.3084, 0.1627, 0.2716], ["O", 0.8375, 0.2585, 0.261], ["Sn", 0.7067, 0.3019, 0.3663], ["Sn", 0.5554, 0.1574, 0.9486], ["O", 0.2563, 0.6528, 0.2838], ["O", 0.4207, 0.5478, 0.1051], ["O", 0.9443, 0.7381, 0.0493], ["O", 0.9231, 0.5304, 0.9721], ["O", 0.5528, 0.7586, 0.8144], ["Sn", 0.3073, 0.2299, 0.4364], ["O", 0.0066, 0.1841, 0.595], ["O", 0.427, 0.137, 0.5075], ["O", 0.7441, 0.7984, 0.691], ["O", 0.3254, 0.938, 0.6914], ["O", 0.6825, 0.1822, 0.8433], ["O", 0.1863, 0.6334, 0.0456], ["O", 0.3799, 0.5333, 0.8609], ["O", 0.5571, 0.962, 0.9417], ["O", 0.7699, 0.6056, 0.4529], ["O", 0.0088, 0.7053, 0.5041], ["O", 0.5806, 0.1805, 0.3152], ["Sn", 0.3764, 0.6751, 0.4926], ["Sn", 0.1969, 0.8875, 0.7948], ["Sn", 0.367, 0.2601, 0.1409], ["O", 0.5017, 0.3093, 0.0307], ["O", 0.4564, 0.1025, 0.0936], ["O", 0.0988, 0.8315, 0.9287], ["O", 0.8529, 0.0969, 0.75], ["O", 0.6031, 0.662, 0.2529], ["O", 0.6765, 0.9744, 0.3239], ["Sn", 0.0222, 0.1064, 0.744], ["Sn", 0.041, 0.1326, 0.4406], ["Sn", 0.277, 0.4922, 0.984], ["Sn", 0.601, 0.7172, 0.6494], ["O", 0.438, 0.5501, 0.3911], ["O", 0.8754, 0.2444, 0.0066], ["O", 0.0468, 0.7648, 0.2884], ["O", 0.8834, 0.9978, 0.1402], ["O", 0.4516, 0.3695, 0.2409], ["O", 0.8456, 0.388, 0.4332], ["O", 0.0707, 0.9504, 0.7076], ["O", 0.4309, 0.6778, 0.6568], ["O", 0.0634, 0.2982, 0.3971], ["O", 0.4825, 0.9284, 0.458], ["Sn", 0.7246, 0.1758, 0.6667], ["Sn", 0.3345, 0.9698, 0.5291], ["Mg", 0.9331, 0.1757, 0.1542], ["Sn", 0.3346, 0.5068, 0.2554], ["O", 0.6888, 0.5073, 0.0329], ["O", 0.8272, 0.7971, 0.3015], ["O", 0.9525, 0.9919, 0.4208], ["O", 0.6234, 0.0466, 0.6335], ["O", 0.2241, 0.5948, 0.5164], ["O", 0.9944, 0.0609, 0.9255], ["Sn", 0.949, 0.3952, 0.2882], ["Sn", 0.4146, 0.9202, 0.0362], ["O", 0.2708, 0.3269, 0.8809], ["O", 0.768, 0.6884, 0.9007], ["Sn", 0.8191, 0.1112, 0.9212], ["O", 0.3026, 0.9142, 0.1674], ["Sn", 0.2851, 0.1516, 0.8882], ["Sn", 0.3899, 0.695, 0.8271], ["O", 0.0191, 0.3426, 0.1386], ["O", 0.0883, 0.9178, 0.1412], ["O", 0.8072, 0.9362, 0.9251], ["O", 0.0616, 0.1091, 0.2581]]}, "structure_after_r2scan": {"lattice_angstrom": [[11.935, 0.031, -0.348], [0.031, 11.501, 0.114], [-0.348, 0.114, 11.412]], "sites_fractional": [["Sn", 0.8192, 0.6838, 0.7351], ["Sn", 0.9634, 0.9007, 0.0108], ["Sn", 0.0444, 0.6476, 0.9534], ["Mg", 0.0544, 0.6241, 0.6774], ["Sn", 0.6534, 0.7883, 0.2638], ["O", 0.4317, 0.1566, 0.8299], ["O", 0.2726, 0.9931, 0.9297], ["O", 0.7399, 0.1589, 0.4993], ["Sn", 0.6588, 0.8295, 0.9166], ["O", 0.6731, 0.4122, 0.26], ["O", 0.8733, 0.5545, 0.2245], ["O", 0.681, 0.6033, 0.6476], ["Sn", 0.7976, 0.6184, 0.0656], ["O", 0.21, 0.0828, 0.4839], ["O", 0.7009, 0.7709, 0.0875], ["O", 0.2334, 0.174, 0.0564], ["O", 0.2057, 0.7145, 0.7434], ["O", 0.0254, 0.2777, 0.829], ["O", 0.774, 0.3467, 0.701], ["Mg", 0.1898, 0.7643, 0.171], ["O", 0.2653, 0.3994, 0.111], ["Sn", 0.1498, 0.3249, 0.7196], ["Mg", 0.1351, 0.7592, 0.4726], ["Sn", 0.1656, 0.4543, 0.476], ["O", 0.6439, 0.401, 0.4878], ["O", 0.1844, 0.15, 0.7479], ["Sn", 0.5677, 0.4513, 0.115], ["O", 0.2832, 0.8406, 0.4518], ["O", 0.2546, 0.3208, 0.5752], ["Sn", 0.7865, 0.4683, 0.5797], ["O", 0.9769, 0.7134, 0.801], ["Sn", 0.5945, 0.0552, 0.4798], ["Sn", 0.923, 0.6551, 0.3738], ["O", 0.3483, 0.7841, 0.9289], ["O", 0.8999, 0.5444, 0.6832], ["O", 0.5281, 0.8877, 0.1737], ["O", 0.2755, 0.3941, 0.3605], ["Sn", 0.6206, 0.5433, 0.3808], ["O", 0.0435, 0.5218, 0.3653], ["Sn", 0.5977, 0.0481, 0.2011], ["O", 0.6816, 0.1154, 0.0721], ["Sn", 0.9874, 0.3703, 0.9699], ["O", 0.5822, 0.7234, 0.4247], ["Sn", 0.1991, 0.0474, 0.1788], ["Sn", 0.9577, 0.915, 0.2807], ["O", 0.1015, 0.4662, 0.6338], ["O", 0.1079, 0.4892, 0.897], ["O", 0.3087, 0.1601, 0.2732], ["O", 0.857, 0.2405, 0.2774], ["Sn", 0.7255, 0.2851, 0.3735], ["Sn", 0.552, 0.1549, 0.9496], ["O", 0.2968, 0.6675, 0.2739], ["O", 0.4242, 0.5481, 0.0858], ["O", 0.9375, 0.7344, 0.0629], ["O", 0.9159, 0.5264, 0.9779], ["O", 0.5465, 0.7694, 0.7877], ["Sn", 0.2976, 0.2284, 0.4356], ["O", 0.015, 0.1971, 0.6063], ["O", 0.4241, 0.117, 0.4912], ["O", 0.7406, 0.8289, 0.6719], ["O", 0.3299, 0.9032, 0.7085], ["O", 0.6788, 0.1872, 0.8532], ["O", 0.1872, 0.628, 0.0573], ["O", 0.3705, 0.5493, 0.835], ["O", 0.5466, 0.9585, 0.9452], ["O", 0.7787, 0.5955, 0.4427], ["O", 0.9966, 0.7004, 0.5291], ["O", 0.5879, 0.1684, 0.3252], ["Sn", 0.3703, 0.6854, 0.4403], ["Sn", 0.1956, 0.8731, 0.8165], ["Sn", 0.3714, 0.2579, 0.1404], ["O", 0.4985, 0.3068, 0.0264], ["O", 0.4528, 0.0969, 0.0973], ["O", 0.1031, 0.8228, 0.9516], ["O", 0.8486, 0.1002, 0.7565], ["O", 0.6122, 0.6235, 0.2245], ["O", 0.6625, 0.9548, 0.3428], ["Sn", 0.0156, 0.1, 0.7558], ["Sn", 0.0443, 0.1363, 0.4491], ["Sn", 0.2775, 0.5024, 0.9633], ["Sn", 0.5966, 0.7589, 0.6088], ["O", 0.4507, 0.5411, 0.3902], ["O", 0.8738, 0.2454, 0.0089], ["O", 0.0514, 0.7682, 0.3151], ["O", 0.8846, 0.9998, 0.1396], ["O", 0.4608, 0.3682, 0.2404], ["O", 0.8609, 0.3795, 0.4458], ["O", 0.0723, 0.9457, 0.7183], ["O", 0.4387, 0.6881, 0.6063], ["O", 0.0817, 0.2992, 0.3987], ["O", 0.5089, 0.9082, 0.5305], ["Sn", 0.7223, 0.1924, 0.677], ["Sn", 0.3465, 0.9694, 0.5514], ["Mg", 0.9428, 0.1738, 0.1575], ["Sn", 0.3464, 0.5049, 0.2395], ["O", 0.6862, 0.4986, 0.0186], ["O", 0.827, 0.7945, 0.3027], ["O", 0.9601, 0.9907, 0.4338], ["O", 0.602, 0.0821, 0.6505], ["O", 0.2301, 0.6136, 0.4982], ["O", 0.9914, 0.0568, 0.9356], ["Sn", 0.9511, 0.3928, 0.2916], ["Sn", 0.405, 0.9125, 0.031], ["O", 0.2627, 0.3381, 0.8629], ["O", 0.7571, 0.691, 0.8933], ["Sn", 0.8134, 0.1067, 0.9324], ["O", 0.2993, 0.9096, 0.1633], ["Sn", 0.2838, 0.163, 0.8886], ["Sn", 0.3815, 0.7091, 0.7724], ["O", 0.0229, 0.3407, 0.1436], ["O", 0.0852, 0.9138, 0.1531], ["O", 0.7987, 0.9319, 0.9256], ["O", 0.0694, 0.1039, 0.2653]]}, "run_times": ["r²SCAN and HSE06 on the channel's crystal in our DFT code (4 atoms): 11 s on 16 vCPUs (Intel Xeon).", "melt, quench and vibrations of the glass with PET-MAD, 6 runs (113 atoms): 1,860 to 3,031 s each on 4 vCPUs (AMD EPYC).", "r²SCAN relaxation of the glass in our DFT code, 5 runs (113 atoms): 324 to 1,145 s each on 16 vCPUs (Intel Xeon).", "levels of the glass in our DFT code, once with HSE06 and twice with dielectric-dependent PBE0, 5 runs (113 atoms): 511 to 1,048 s each on 16 vCPUs (Intel Xeon).", "r²SCAN relaxation of the glass in our DFT code, with no result: 767 s on 16 vCPUs (Intel Xeon).", "melt and quench of the insulator on the channel with PET-MAD, 10 runs (293 atoms): 598 to 2,781 s each on 16 vCPUs (AMD EPYC, Intel Xeon).", "r²SCAN relaxation of the stack in our DFT code, 10 runs (383 atoms): 411 to 1,651 s each on 16 vCPUs (Intel Xeon)."]}